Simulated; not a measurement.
{"formula": "C4H6CuO6", "space_group": "P2_1/c", "property": "relaxed structure and formation energy", "method": {"name": "r²SCAN+rVV10", "program": "dft", "known_error": "On molecular and organic crystals with hydrogen in our tests, none with a Hubbard U, it put 14 formation energies 0.1 eV per atom below their measured enthalpies, and made volumes 5% too small, on average. Its competing phases and elements may have used one too. Put on one zero, their energies agreed within 0.13 meV per atom in nine of ten, but about one magnetic run in fifty ended in another state."}, "notes": ["The hull is built from a list of measured and predicted phases of these elements, in the same method. Most of those were relaxed by a learned potential and then loosely by DFT, which in a few left the potential's cell as it was.", "In our tests the cohesive energies of 22 transition metals missed by 0.4 eV per atom on average, and a compound carries its elements' errors in proportion.", "The formation energy leaves out zero-point energy, which matters with so much hydrogen.", "An organic compound can lie far above the hull and still keep, since its bonds change only over high barriers.", "The groups are judged by their atoms' distances, and leave out bonds to metals.", "A label such as H1 counts that element's sites, in the structure's order.", "The formation energy is relative to fcc Cu, H₂ molecules, graphite and O₂ molecules.", "Another structure of this formula may hold other molecules, as an isomer does, and then isn't a form of the same compound.", "r²SCAN binds monovalent Cu in oxides too weakly against divalent Cu and the metal, by about 0.1 eV for each Cu atom in our test against measurement. So it makes Cu₂O unstable against CuO and Cu, though the real one is stable.", "Without a U, the gap in r²SCAN+rVV10 of a compound with moments on an open d shell can be several times too narrow.", "r²SCAN+rVV10 can choose the wrong magnetic order, or give one to a crystal that really has none."], "caution": "Some of these results are doubtful; see the notes after them.", "values": {"formation_energy_eV_per_atom": -0.779, "energy_above_hull_meV_per_atom": 152, "cohesive_energy_eV_per_atom": 4.67, "band_gap_eV": 1.72, "gap_is_direct": true, "least_direct_gap_eV": 1.72, "density_g_per_cm3": 2.39, "volume_Å3_per_atom": 8.74, "magnetic_order": "ferromagnetic", "kind_of_order_is_decided_in_this_method": false, "net_moment_μB_per_formula_unit": 1.0, "covalent_groups_of_non_metals_per_formula_unit": {"C2H3O3": 2}, "dimensions_of_bonding": 2, "is_polar": false, "nearest_neighbours_Å": {"H–O": 1.01, "H–C": 1.09, "C–O": 1.25, "Cu–O": 1.91}, "neighbours": {"Cu": "6 O (2 at 1.91, 2 at 1.96 and 2 at 2.43 Å) [CuO₆ octahedron, uneven bonds, angles 83 to 97°]", "H1 and H2": "1 C at 1.09 Å", "H3": "1 O at 1.01 Å, facing 1 O at 1.58 Å (O–H···O 174°)", "C1": "2 O at 1.25 and 1.27 Å (123° apart) and 1 C at 1.51 Å", "C2": "2 H at 1.09 Å (109° apart), 1 O at 1.43 Å and 1 C at 1.51 Å (O–C–C 109°)", "O1": "1 C at 1.25 Å and 1 Cu at 2.43 Å (C–O–Cu 129°)", "O2": "1 C at 1.27 Å and 1 Cu at 1.91 Å (C–O–Cu 113°)", "O3": "1 H at 1.01 Å, 1 C at 1.43 Å and 1 Cu at 1.96 Å (C–O–Cu 110°)"}, "shortest_distances_of_other_pairs_Å": {"Cu–C": 2.68}, "lowest_mixture_of_other_formulas": [{"formula": "H2O", "space_group": "R-3", "share_of_atoms": 0.529, "formation_energy_eV_per_atom": -1.067, "structure_is_from": "the Materials Project"}, {"formula": "CO2", "space_group": "Pa-3", "share_of_atoms": 0.265, "formation_energy_eV_per_atom": -1.384, "structure_is_from": "the Materials Project"}, {"formula": "C", "share_of_atoms": 0.147}, {"formula": "Cu", "share_of_atoms": 0.059}], "energy_above_that_mixture_meV_per_atom": 152}, "measured": ["Measured at 290 K: a = 5.201 Å, b = 7.356 Å, c = 9.347 Å and β = 111.92° (Yoneyama et al., Dalton transactions, 2016; COD 7040796). The relaxed volume is 10.5% smaller. In the measured cell, the relaxed fractional coordinates put the farthest atom 0.48 Å from its measured place.", "Measured: volume 9.76 Å³/atom (290 K, diffraction)."], "structure": {"cell": {"a": 5.1, "b": 6.603, "c": 9.568, "beta": 112.81}, "sites": [["Cu", "2a", 0, 0, 0], ["H", "4e", 0.199, -0.0087, 0.4196], ["H", "4e", 0.3284, 0.195, 0.3418], ["H", "4e", 0.459, 0.1964, 0.0821], ["C", "4e", 0.1172, 0.7059, 0.2085], ["C", "4e", 0.184, 0.1543, 0.3971], ["O", "4e", 0.2265, 0.6181, 0.3338], ["O", "4e", 0.2483, 0.66, 0.6651], ["O", "4e", 0.2512, 0.2366, 0.0357]], "relaxed_in": "r²SCAN+rVV10", "before_relaxation": {"source": "a measured one from the Crystallography Open Database", "space_group": "P2_1/c", "cell": {"a": 5.201, "b": 7.356, "c": 9.347, "beta": 111.92}, "sites": [["Cu", "2a", 0, 0, 0], ["H", "4e", 0.216, 0.054, 0.414], ["H", "4e", 0.296, 0.234, 0.338], ["H", "4e", 0.449, 0.183, 0.071], ["C", "4e", 0.1027, 0.733, 0.2129], ["C", "4e", 0.195, 0.194, 0.3908], ["O", "4e", 0.2089, 0.6421, 0.3338], ["O", "4e", 0.2299, 0.6445, 0.672], ["O", "4e", 0.2633, 0.2, 0.0274]]}}, "notes_on_the_results": {"notes": ["DFT reaches this structure both by itself and after a learned potential has taken the relaxation's first steps. No distortion of lower symmetry was looked for, except any that an order of spins or orbitals brings, so the crystal may be unstable against one.", "Its volume ends 10% smaller and its cell's b ends 10% shorter than in the measured structure from which it began. The calculation leaves out thermal and zero-point expansion.", "The strongest bonds, judged by their lengths, form layers, and the shortest contact between those is H–O at 1.58 Å. Between atoms other than H it is O–O at 2.59 Å.", "Another structure of this formula, a measured one (COD 8102737) in space group P2_1/c too, lies 4 meV per atom above the crystal, which counts as a tie, and its volume is about 6% larger.", "The magnetic order is undecided, since the lowest states are too close to rank with confidence.", "The gap depends on the order: in r²SCAN+rVV10 and on the same k-points, another state, with opposed spins and no net moment, has a gap that is 0.06 eV wider.", "The band gap is direct, at a point near k = (0, 0.32, 0). Both edges of the gap belong to the minority spin. The conduction bands are as low at Γ, to within 0.01 eV. Here k is in the reciprocal axes of the conventional cell."]}, "run_times": {"relaxation_and_ground_state": ["The learned potential PET-MAD, first guess at the structure, which DFT may not use (34 atoms): 20 s on 4 vCPUs (Intel Xeon).", "r²SCAN+rVV10 single point, 21 runs: from 4 s (34 atoms, 36 k-points, light settings) to 28 s (136 atoms, 12 k-points, spin-polarised, light settings) on 16 vCPUs (AMD EPYC), summing to 5.1 min.", "r²SCAN+rVV10 relaxation, 10 runs (spin-polarised): from 12 s (34 atoms, 24 k-points, 2 steps) to 87 s (68 atoms, 80 k-points, 2 steps) on 16 vCPUs, summing to 6.5 min.", "r²SCAN+rVV10 single point with band energies, 2 runs (34 atoms, 160 k-points, spin-polarised): 23 s (bands at 19 k-points) and 34 s (bands at 97 k-points) on 16 vCPUs (AMD EPYC).", "Together these used 3.4 vCPU-hours."]}}